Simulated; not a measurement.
{"material": "amorphous SiO₂/largely crystalline HfO₂ with an oxide layer of 50% Li and 50% Mg", "family": "dipole layers between amorphous silica and largely crystalline hafnia", "design": {"dopant": "Li", "codopant": "Mg", "share": 50}, "added_cations_1e14_per_cm2": {"Li": 3.63, "Mg": 3.63}, "method": "Learned potentials made this structure. NEP89 quenched the two films, and PET-MAD relaxed them, and then, with every mass set to 25 u, melted the middle of the stack at 5000 K, held it at 3200 K for 4.5 ps, cooled it to 1400 K in 9 ps and then to 100 K, and relaxed it. r²SCAN at 500 eV (PAW, Γ point, dipole correction) then relaxed it for up to 12 steps, towards 0.12 eV/Å. Atoms tagged 0 stayed where the potentials put them, and those tagged 2 moved as one body. The undoped stacks' and crystalline oxides' values were calculated beforehand in the DFT code, with the same PAW files. A threshold shift is the vacuum step of a blank, which is the same stack with a layer of HfO₂, less this stack's.", "check_against_measurements": "This method missed its check: for six elements, differences between mean shifts were 0.32 V off, where 0.25 was allowed and predicting no change gives 0.44. That supports a large change's direction, and not its size. The other quantities are unchecked. No measured shift was compared for Li.", "limits": "There is no silicon channel, gate metal or fixed charge, and the layer was put at the interface by hand. The potentials have no explicit long-range electrostatics. PET-MAD's energies favour large dipoles more than r²SCAN's do, so it probably exaggerates differences between layers. The slab's free faces can set its gap. The melt's height is fixed by an assumed volume for each oxide, which the added thickness mostly repeats.", "note": "This is one small glass. Its step scatters from glass to glass by 0.6 to 1.2 V, depending on the layer, so only the mean of many is a prediction. A state's shares are as the DFT code divides it among the atoms, and another division would give other shares.", "zero_of_the_shifts": "The blank only adds HfO₂ to HfO₂, which should shift nothing, yet its vacuum step lies 0.26 ± 0.05 V from that of the stack with no layer, for an unknown cause. So the zero of these shifts is unsure by about that much, and those from the blank were mostly more negative than the measured ones.", "threshold_shift_of_all_cells_V": {"mean": -0.678, "standard_error": 0.085, "cells": 128, "mean_from_the_stack_with_no_layer": -0.414}, "r2SCAN": {"vacuum_step_hafnia_less_silica_eV": 0.02, "slab_gap_eV": 3.864, "highest_filled_state_shares": {"O": 0.95, "Si": 0.0, "Hf": 0.05, "Mg": 0.0, "Li": 0.0}, "lowest_empty_state_shares": {"O": 0.63, "Si": 0.3, "Hf": 0.03, "Mg": 0.04, "Li": 0.01}, "threshold_shift_V": -1.545, "largest_force_left_eV_per_angstrom": 0.11, "dopants": {"Li": {"effective_coordination_number": 2.79, "oxygen_bond_angstrom": 1.952, "share_of_its_oxygens_on_Si": 0.45, "share_of_its_oxygens_on_Hf": 0.73}, "Mg": {"effective_coordination_number": 4.24, "oxygen_bond_angstrom": 2.043, "share_of_its_oxygens_on_Si": 0.69, "share_of_its_oxygens_on_Hf": 0.5}}, "Si_O_Si_bridges": 41, "oxygens_on_one_Si": 14, "O_O_bonds": 0}, "structure_from_the_learned_potentials": {"cell_angstrom": [10.5, 10.5, 28.0], "elements": "O Si Si O O O Si O O O O Si O Si Si O Si Si O O O Si Si O O O O O O O O O Si O O O Si Si O O O Si O O O O Si O Si O Si O O O O Si O O Si Si O O Si Si O O Si O Si O O O Hf O O Hf O O Hf O O O Hf Hf Hf O O Hf O O Hf O O Hf O O O Hf O O O O O O Hf Hf O O O O O O O O O O O Hf Hf O O O O O O Hf Hf O O Hf O O Hf Hf Hf O O O O Hf O Hf Hf Hf Mg Li O Li O O Mg Li O Mg O Mg Li O", "tags": "11011110011110101111101110110111100101000000001100000110011111001001000012212211222112212211122211111112211121121222122111212212221122222111122111111111111111", "positions_angstrom": [[1.427, 2.519, 9.804], [1.892, 8.066, 9.608], [0.545, 3.571, 9.004], [0.756, 2.447, 12.411], [9.875, 3.965, 10.191], [0.607, 3.735, 18.766], [5.157, 1.372, 11.963], [4.433, 6.752, 5.417], [5.133, 9.379, 5.913], [7.336, 10.256, 9.879], [4.848, 5.472, 9.651], [7.6, 2.438, 13.147], [9.483, 6.484, 12.126], [8.955, 9.348, 7.054], [9.024, 0.425, 14.983], [5.259, 4.156, 5.473], [0.523, 7.129, 12.357], [8.542, 7.336, 11.024], [0.195, 8.022, 13.641], [5.34, 1.625, 10.35], [8.541, 2.907, 11.89], [8.358, 6.497, 8.307], [3.027, 9.847, 11.635], [4.5, 10.393, 12.027], [6.663, 1.219, 12.617], [4.256, 7.725, 7.855], [9.064, 6.551, 9.708], [7.036, 7.128, 11.379], [6.817, 6.023, 8.231], [8.333, 1.881, 14.47], [6.953, 7.008, 14.209], [9.104, 8.868, 10.796], [6.388, 0.944, 9.327], [9.848, 2.943, 8.03], [9.446, 10.3, 8.268], [2.427, 9.262, 13.008], [4.066, 5.213, 5.851], [0.863, 1.596, 11.063], [5.896, 3.523, 7.883], [5.955, 1.586, 5.958], [10.474, 4.151, 5.74], [6.244, 3.152, 6.338], [1.408, 8.662, 8.091], [2.59, 8.597, 5.85], [10.284, 9.016, 6.128], [8.441, 7.936, 7.628], [8.339, 3.232, 10.286], [9.948, 0.83, 10.617], [6.064, 0.06, 6.572], [7.864, 3.404, 6.151], [1.165, 8.214, 6.558], [2.559, 4.74, 5.404], [1.379, 4.453, 7.907], [7.69, 2.068, 9.326], [1.999, 0.496, 11.204], [1.242, 4.994, 6.355], [0.971, 6.608, 6.386], [2.459, 6.567, 9.355], [0.146, 2.553, 17.799], [8.987, 10.212, 9.873], [0.072, 0.547, 14.604], [7.139, 4.338, 10.183], [9.262, 3.897, 6.815], [3.867, 6.323, 8.644], [3.099, 8.934, 10.285], [5.434, 0.229, 8.071], [4.122, 8.143, 6.256], [0.921, 7.836, 10.911], [6.134, 4.733, 8.945], [9.126, 5.378, 7.457], [7.634, 10.082, 6.414], [3.843, 5.244, 7.45], [3.394, 2.143, 16.768], [5.433, 7.659, 20.78], [5.432, 10.382, 20.586], [8.852, 10.232, 18.475], [8.933, 7.659, 20.778], [7.185, 5.173, 22.541], [0.444, 7.46, 17.178], [3.652, 3.898, 17.909], [8.935, 10.382, 20.587], [0.182, 2.732, 22.591], [8.933, 3.88, 22.168], [4.981, 3.693, 14.433], [3.023, 9.235, 14.944], [3.682, 5.173, 22.541], [8.931, 2.408, 20.778], [2.048, 5.335, 14.64], [3.682, 7.981, 22.593], [7.182, 2.731, 22.596], [5.603, 8.284, 18.699], [0.498, 6.465, 18.889], [7.428, 1.29, 18.847], [8.934, 9.129, 22.17], [0.183, 7.981, 22.593], [0.184, 10.424, 22.544], [1.263, 2.33, 16.641], [2.066, 5.067, 18.507], [3.063, 7.09, 14.862], [1.542, 5.73, 16.599], [2.996, 3.578, 14.997], [7.265, 9.167, 18.261], [9.485, 6.89, 16.09], [0.182, 5.174, 22.541], [1.933, 3.879, 22.168], [7.296, 2.318, 17.189], [6.741, 6.565, 19.004], [8.297, 9.637, 14.389], [7.183, 10.422, 22.543], [3.716, 8.993, 18.814], [6.866, 3.918, 18.182], [8.934, 5.133, 20.584], [5.25, 7.219, 17.085], [1.934, 10.382, 20.586], [5.433, 5.133, 20.585], [5.433, 2.408, 20.781], [0.041, 9.112, 18.371], [5.433, 3.88, 22.168], [7.182, 6.544, 21.068], [4.938, 8.945, 14.865], [1.91, 8.879, 16.668], [5.466, 2.296, 16.121], [1.933, 2.408, 20.778], [3.185, 1.133, 18.46], [3.683, 2.732, 22.594], [3.682, 1.293, 21.069], [5.367, 5.264, 18.094], [7.183, 7.981, 22.595], [1.932, 5.133, 20.585], [1.933, 9.129, 22.169], [3.714, 6.264, 18.996], [5.374, 4.987, 16.024], [0.182, 6.543, 21.067], [5.434, 9.13, 22.17], [0.181, 1.293, 21.068], [1.932, 7.66, 20.777], [3.683, 10.423, 22.544], [1.415, 5.802, 12.657], [0.036, 1.205, 18.762], [2.115, 9.943, 18.487], [4.722, 5.461, 13.55], [7.182, 1.294, 21.07], [3.682, 6.544, 21.067], [5.181, 6.885, 15.096], [6.506, 5.815, 12.671], [8.677, 4.395, 18.887], [4.444, 2.505, 12.807], [6.493, 9.38, 13.877], [6.874, 3.825, 13.54], [9.228, 3.139, 17.168], [8.799, 7.728, 14.472], [9.757, 4.852, 15.924], [3.051, 0.688, 15.427], [1.062, 2.274, 14.565], [0.318, 4.243, 14.454], [10.472, 4.258, 12.473], [0.497, 9.789, 13.309], [8.659, 0.578, 16.592]]}, "structure_after_r2SCAN": {"cell_angstrom": [10.5, 10.5, 28.0], "elements": "O Si Si O O O Si O O O O Si O Si Si O Si Si O O O Si Si O O O O O O O O O Si O O O Si Si O O O Si O O O O Si O Si O Si O O O O Si O O Si Si O O Si Si O O Si O Si O O O Hf O O Hf O O Hf O O O Hf Hf Hf O O Hf O O Hf O O Hf O O O Hf O O O O O O Hf Hf O O O O O O O O O O O Hf Hf O O O O O O Hf Hf O O Hf O O Hf Hf Hf O O O O Hf O Hf Hf Hf Mg Li O Li O O Mg Li O Mg O Mg Li O", "tags": "11011110011110101111101110110111100101000000001100000110011111001001000012212211222112212211122211111112211121121222122111212212221122222111122111111111111111", "positions_angstrom": [[1.453, 2.539, 9.765], [1.856, 8.017, 9.589], [0.545, 3.571, 9.004], [0.802, 2.36, 12.339], [9.877, 3.984, 10.172], [0.278, 3.704, 18.55], [5.074, 1.366, 11.818], [4.433, 6.752, 5.417], [5.133, 9.379, 5.913], [7.309, 10.302, 9.846], [4.845, 5.467, 9.652], [7.472, 2.484, 13.023], [9.266, 6.724, 12.195], [8.955, 9.348, 7.054], [8.797, 0.381, 14.792], [5.259, 4.156, 5.473], [0.411, 7.13, 12.301], [8.41, 7.428, 10.961], [0.271, 7.991, 13.644], [5.247, 1.692, 10.217], [8.556, 2.946, 11.867], [8.358, 6.497, 8.307], [3.016, 9.834, 11.514], [4.508, 10.349, 11.854], [6.61, 1.292, 12.364], [4.256, 7.725, 7.855], [9.038, 6.568, 9.725], [6.88, 7.188, 11.161], [6.817, 6.023, 8.231], [8.096, 1.864, 14.362], [6.703, 7.068, 13.954], [9.05, 8.926, 10.764], [6.359, 0.981, 9.296], [9.848, 2.943, 8.03], [9.446, 10.3, 8.268], [2.306, 9.38, 12.87], [4.066, 5.213, 5.851], [0.901, 1.554, 10.973], [5.896, 3.523, 7.883], [5.955, 1.586, 5.958], [10.474, 4.151, 5.74], [6.244, 3.152, 6.338], [1.408, 8.662, 8.091], [2.59, 8.597, 5.85], [10.284, 9.016, 6.128], [8.441, 7.936, 7.628], [8.339, 3.239, 10.259], [9.938, 0.867, 10.567], [6.064, 0.06, 6.572], [7.864, 3.404, 6.151], [1.165, 8.214, 6.558], [2.559, 4.74, 5.404], [1.379, 4.453, 7.907], [7.682, 2.09, 9.293], [2.038, 0.453, 10.91], [1.242, 4.994, 6.355], [0.971, 6.608, 6.386], [2.429, 6.524, 9.309], [-0.125, 2.504, 17.582], [8.955, 10.26, 9.848], [-0.153, 0.545, 14.441], [7.136, 4.341, 10.179], [9.262, 3.897, 6.815], [3.867, 6.323, 8.644], [3.109, 8.803, 10.261], [5.434, 0.229, 8.071], [4.122, 8.143, 6.256], [0.838, 7.817, 10.852], [6.134, 4.733, 8.945], [9.126, 5.378, 7.457], [7.634, 10.082, 6.414], [3.843, 5.244, 7.45], [3.178, 2.089, 16.636], [5.088, 7.614, 20.536], [5.087, 10.337, 20.342], [8.501, 10.152, 18.257], [8.587, 7.613, 20.534], [6.839, 5.127, 22.297], [0.105, 7.406, 16.954], [3.369, 3.882, 17.689], [8.59, 10.336, 20.342], [-0.163, 2.686, 22.347], [8.588, 3.834, 21.924], [4.774, 3.669, 14.257], [2.774, 9.141, 14.82], [3.337, 5.128, 22.297], [8.586, 2.362, 20.534], [1.815, 5.267, 14.498], [3.337, 7.936, 22.349], [6.837, 2.686, 22.352], [5.236, 8.25, 18.478], [0.164, 6.408, 18.646], [7.114, 1.249, 18.602], [8.589, 9.083, 21.926], [-0.162, 7.935, 22.348], [-0.162, 10.378, 22.299], [1.05, 2.308, 16.476], [1.76, 5.028, 18.292], [2.864, 7.013, 14.641], [1.272, 5.71, 16.387], [2.786, 3.528, 14.812], [6.892, 9.133, 18.016], [9.189, 6.771, 15.833], [-0.164, 5.128, 22.297], [1.588, 3.833, 21.923], [7.034, 2.282, 16.962], [6.419, 6.54, 18.772], [8.157, 9.583, 14.109], [6.837, 10.376, 22.299], [3.365, 8.986, 18.552], [6.614, 3.888, 17.94], [8.589, 5.087, 20.339], [4.917, 7.156, 16.877], [1.588, 10.336, 20.342], [5.088, 5.088, 20.341], [5.088, 2.362, 20.536], [-0.309, 9.058, 18.129], [5.088, 3.834, 21.924], [6.837, 6.498, 20.823], [4.696, 8.898, 14.73], [1.591, 8.775, 16.47], [5.209, 2.26, 15.909], [1.588, 2.362, 20.534], [2.906, 1.116, 18.332], [3.338, 2.686, 22.35], [3.337, 1.247, 20.825], [5.09, 5.224, 17.892], [6.838, 7.935, 22.351], [1.587, 5.087, 20.34], [1.588, 9.083, 21.924], [3.389, 6.242, 18.759], [5.186, 4.957, 15.805], [-0.163, 6.498, 20.823], [5.088, 9.084, 21.926], [-0.164, 1.247, 20.824], [1.587, 7.614, 20.532], [3.338, 10.377, 22.3], [1.178, 5.712, 12.481], [-0.262, 1.145, 18.516], [1.766, 9.936, 18.238], [4.522, 5.416, 13.326], [6.837, 1.248, 20.825], [3.337, 6.498, 20.823], [4.949, 6.842, 14.894], [6.264, 5.849, 12.431], [8.457, 4.35, 18.638], [4.276, 2.421, 12.674], [6.345, 9.113, 13.801], [6.689, 3.843, 13.355], [8.975, 3.056, 16.9], [8.628, 7.645, 14.194], [9.461, 4.774, 15.695], [2.787, 0.579, 15.38], [0.905, 2.211, 14.445], [0.104, 4.162, 14.297], [10.39, 4.109, 12.348], [0.323, 9.782, 13.186], [8.368, 0.466, 16.376]]}, "run_times": ["melt and quench of 2 cells with the learned potential PET-MAD, 64 runs (158 atoms): 2,810 to 4,881 s each on 4 vCPUs (AMD EPYC, Intel Xeon).", "r²SCAN relaxation, 128 runs (158 atoms): 86 to 916 s each on 16 vCPUs (AMD EPYC, Intel Xeon).", "HSE06 single point, 4 runs (158 atoms): 367 to 1,049 s each on 16 vCPUs (AMD EPYC, Intel Xeon)."]}